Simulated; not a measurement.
{"formula": "CoFeP4O12", "space_group": "C2/c", "property": "electric field gradients and quadrupole couplings", "method": {"name": "r²SCAN+U (U = 2.3 eV on Co and 2.5 eV on Fe)", "program": "dft", "known_error": "In our tests on 74 crystals, none a known magnet or with a U, 83 quadrupole couplings lay typically 10% from the measured ones, but small ones can be far off, and in four salts with nearly degenerate d orbitals Fe's Mössbauer splittings were mostly 1.6 to 3 times too large."}, "notes": ["The gradients are for atoms at rest. Vzz is the tensor's principal value of largest size. A coupling is the size of eQVzz/h, for the isotope's tabulated quadrupole moment Q (Stone, IAEA, INDC(NDS)-0833, 2021). A site's number counts its element's sites in the structure's order.", "The gradients are those of the magnetic state, whose order, uneven filling of the orbitals or slight distortion can give a site a gradient or an asymmetry that the structure's symmetry forbids. Where it makes a site's atoms differ, the largest is given. An NQR line leaves out the hyperfine field of that order, which would split it.", "The remaining notes are on the crystal's structure and ground state.", "In our tests on oxides, the gap in r²SCAN with a U missed measured ones by 0.5 eV on average, and was about as often too wide as too narrow.", "r²SCAN+U can choose the wrong magnetic order, or give one to a crystal that really has none."], "caution": "Some of these results are doubtful; see the notes after them.", "structure": {"cell": {"a": 11.861, "b": 8.359, "c": 9.96, "beta": 118.56}, "sites": [["Co", "4c", 0.25, 0.25, 0], ["Fe", "4e", 0, 0.5524, 0.25], ["P", "8f", 0.01, 0.2348, 0.4773], ["P", "8f", 0.195, 0.0065, 0.6968], ["O", "8f", 0.0344, 0.3757, 0.4069], ["O", "8f", 0.0482, 0.2561, 0.918], ["O", "8f", 0.0756, 0.1093, 0.1538], ["O", "8f", 0.142, 0.1399, 0.5658], ["O", "8f", 0.2044, 0.4168, 0.824], ["O", "8f", 0.2322, 0.0761, 0.8479]], "relaxed_in": "r²SCAN+U (U = 2.3 eV on Co and 2.5 eV on Fe)", "starting_structure": "a guess, made by putting other elements into another crystal's structure, and relaxing or resizing it with learned potentials"}, "values": {"sites": {"Co": {"Vzz_1e21_V_per_m2": 8.79, "asymmetry": 0.98, "isotope": "59Co", "quadrupole_coupling_size_MHz": 89.2, "highest_NQR_line_MHz": 17.1}, "Fe": {"Vzz_1e21_V_per_m2": 19.6, "asymmetry": 0.26}, "P1": {"Vzz_1e21_V_per_m2": -7.08, "asymmetry": 0.59}, "P2": {"Vzz_1e21_V_per_m2": -7.07, "asymmetry": 0.69}, "O1": {"Vzz_1e21_V_per_m2": 9.61, "asymmetry": 0.11, "isotope": "17O", "quadrupole_coupling_size_MHz": 5.95, "highest_NQR_line_MHz": 1.78}, "O2": {"Vzz_1e21_V_per_m2": 8.72, "asymmetry": 0.51, "isotope": "17O", "quadrupole_coupling_size_MHz": 5.4, "highest_NQR_line_MHz": 1.55}, "O3": {"Vzz_1e21_V_per_m2": 14.1, "asymmetry": 0.23, "isotope": "17O", "quadrupole_coupling_size_MHz": 8.74, "highest_NQR_line_MHz": 2.59}, "O4": {"Vzz_1e21_V_per_m2": 13.7, "asymmetry": 0.35, "isotope": "17O", "quadrupole_coupling_size_MHz": 8.51, "highest_NQR_line_MHz": 2.49}, "O5": {"Vzz_1e21_V_per_m2": 9.16, "asymmetry": 0.52, "isotope": "17O", "quadrupole_coupling_size_MHz": 5.67, "highest_NQR_line_MHz": 1.62}, "O6": {"Vzz_1e21_V_per_m2": 9.66, "asymmetry": 0.14, "isotope": "17O", "quadrupole_coupling_size_MHz": 5.98, "highest_NQR_line_MHz": 1.79}}}, "ground_state": {"method": "r²SCAN+U", "program": "dft", "energy_above_hull_meV_per_atom": 0, "magnetic_order": "antiferromagnetic"}, "notes_on_the_results": {"notes": ["By Löwdin's projections, Co's d orbitals hold 7.19 electrons, and dxy + dx²−y² − (dxz + dyz)/2 − dz² is +0.30, with z along the axis of Vzz. These counts move charge from anions to cations, so they compare only between sites with like neighbours, and to about 0.03 electron. A positive imbalance makes Vzz more positive, but uneven p orbitals, which aren't counted, often outweigh it.", "Where the asymmetry is near 1, Vzz's sign and axis say little.", "The remaining notes are on the crystal's structure and ground state.", "The electrons with a U may settle in several states, and this is the lowest that a search found in this cell."]}, "run_times": {"this_property": ["r²SCAN+U single point with electric field gradients (72 atoms, 60 k-points, spin-polarised): 3.8 min on 16 vCPUs (AMD EPYC).", "r²SCAN+U single point (72 atoms, 60 k-points, spin-polarised): 4.8 min on 16 vCPUs (AMD EPYC).", "Together these used 2.3 vCPU-hours."]}}